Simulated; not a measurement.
{"film": "amorphous In–Ga–Zn oxide (In:Ga:Zn = 1:3:2)", "defect": "none", "method": "Plane-wave PAW DFT in VASP 6.6.1, with the potentials In_d, Ga_d_GW, Zn, O and H, at 450 eV, in a periodic amorphous cell of about 72 metal atoms, made self-consistent at the one k-point (¼, ¼, ¼). Each run begins with a rough one in PBEsol, which in a charged cell gives a BRMIX warning, as it starts from neutral atoms. Every run is a single point at a structure that r²SCAN relaxed in our DFT code, in a cell that a learned potential had quenched. The O K edge is the absorption of X-rays by one O's 1s electron, in the dipole approximation, as the mean of three polarisations. The cell is made self-consistent, without spin, with a whole 1s electron or half of one taken from that O and from the cell, in the meta-GGA r²SCAN or LAK. With that density held, the empty levels are found at four special k-points. A line's energy is its level, plus the cost in total energy of the whole hole in the same functional, plus one constant for each method, which puts crystalline ZnO's highest peak at 537.6 eV, the median of seven published spectra, which span 1.1 eV. Lines are Gaussians, 1 eV wide at half height, and there are no vibrations or excitations of a second electron. Everything is for 528 to 548 eV. The edge is where the cross-section first reaches 0.25 Mb, the mean energy is weighted by it, and a peak is a maximum that stands out by 3% of the highest. An initial-state shift is the depth of r²SCAN's 1s level with no hole, less the mean in the perfect cell. The O were drawn at random. In, Ga and Zn count as bonded to O within 2.65, 2.35 and 2.5 Å, and to H within 2.45, 2.2 and 2.25, and H to O within 1.3.", "film's_making": "The film is modelled by 8 cubic, periodic and stoichiometric cells of 168 atoms, with no surface and no hydrogen of their own. A learned potential cooled each from a melt, at 10 K/ps from 1,900 to 700 K, at no pressure. r²SCAN relaxed the cells to zero pressure, though a cube keeps a shear stress of about 1 GPa, and aged them: it put a vacancy (neutral, and +2) or a proton at each O, or a hydride beside each metal atom, relaxed, undid that and relaxed again, and kept any form that was over 0.04 eV lower with no O–O or metal–metal bond. A wider search can still find lower ones. A sputtered or ALD film isn't made so, and its structure may differ.", "known_errors": "At three sites in r²SCAN with a whole hole, a 3×3×3 mesh in place of the four k-points changed the cross-section by 1% on average, and moved the edge and peaks by at most 0.1 eV, though a faint peak can come or go. No larger cell was tried, and no second code has repeated a spectrum.", "lab_check": "Six measured peaks of crystalline β-Ga₂O₃, In₂O₃ and Mg(OH)₂ were compared with our nearest ones. On the scale that we had fixed beforehand, from the highest peaks of ZnO and MgO, r²SCAN's with a whole hole were 1.0 eV off on average, or 30% of the peaks' spacing, which misses our bar of 15%. That matched different peaks of MgO, so after seeing the spectra we set the scale here on ZnO alone. On it the miss is 0.5 eV (15%) with a whole hole in either functional, which is no fresh test. Half a hole does as well on the oxides, but gives no separate first peak in the hydroxide. The heights weren't checked, and we found no measured spectrum of a film like these or of a defect.", "series": "O K edges: perfect cells of amorphous In–Ga–Zn oxide (In:Ga:Zn = 1:3:2)", "cell": {"name": "cell 7", "atoms": "In12 Ga36 Zn24 O96", "side_Å": 12.93, "film's_density_g/cm³": 5.48}, "atoms": [{"O": "atom 107", "neighbours_(and_how_many_O_each_metal_has)": "Ga at 1.85 Å (4 O), Ga at 1.87 Å (4 O), In at 2.13 Å (5 O)", "initial-state_shift_in_r²SCAN_eV": 0.32, "cross-section_in_Mb_at_every_0.5_eV_from_528_eV": {"r²SCAN, whole hole": "0.00 0.00 0.00 0.00 0.00 0.00 0.01 0.04 0.09 0.22 0.49 0.83 1.02 0.93 0.81 0.98 1.01 0.75 0.74 0.98 1.04 0.85 0.66 0.53 0.50 0.53 0.48 0.39 0.38 0.41 0.42 0.39 0.38 0.36 0.35 0.36 0.37 0.37 0.35 0.36 0.36"}, "peaks_in_eV_(and_Mb)": {"r²SCAN, whole hole": "534.1 (1.03), 535.8 (1.05), 537.8 (1.06), 540.5 (0.53), 542.8 (0.43)", "r²SCAN, half a hole": "534.2 (0.91), 535.7 (0.98), 538.0 (1.36), 542.5 (0.54)", "LAK, whole hole": "534.0 (1.01), 535.5 (1.02), 537.7 (0.99), 540.5 (0.52), 542.7 (0.42)"}, "edge_eV": {"r²SCAN, whole hole": 532.56, "r²SCAN, half a hole": 532.54, "LAK, whole hole": 532.49}, "mean_energy_eV": {"r²SCAN, whole hole": 538.77, "r²SCAN, half a hole": 539.19, "LAK, whole hole": 538.72}}, {"O": "atom 72", "neighbours_(and_how_many_O_each_metal_has)": "Ga at 1.83 Å (4 O), Ga at 1.85 Å (4 O), Zn at 1.96 Å (4 O)", "initial-state_shift_in_r²SCAN_eV": 0.45, "cross-section_in_Mb_at_every_0.5_eV_from_528_eV": {"r²SCAN, whole hole": "0.00 0.00 0.00 0.00 0.00 0.00 0.00 0.00 0.03 0.11 0.30 0.51 0.71 0.99 1.24 1.28 1.14 0.98 0.88 0.90 0.92 0.81 0.65 0.60 0.57 0.56 0.57 0.53 0.46 0.41 0.37 0.35 0.34 0.33 0.32 0.31 0.28 0.27 0.29 0.32 0.34"}, "peaks_in_eV_(and_Mb)": {"r²SCAN, whole hole": "535.3 (1.29), 537.9 (0.92)", "r²SCAN, half a hole": "536.1 (1.22), 538.3 (1.20)", "LAK, whole hole": "535.2 (1.24), 537.9 (0.91)"}, "edge_eV": {"r²SCAN, whole hole": 532.89, "r²SCAN, half a hole": 532.96, "LAK, whole hole": 532.8}, "mean_energy_eV": {"r²SCAN, whole hole": 538.72, "r²SCAN, half a hole": 539.23, "LAK, whole hole": 538.67}}, {"O": "atom 119", "neighbours_(and_how_many_O_each_metal_has)": "Ga at 1.93 Å (5 O), Ga at 1.94 Å (5 O), Zn at 2.04 Å (5 O), In at 2.16 Å (5 O)", "initial-state_shift_in_r²SCAN_eV": 0.29, "cross-section_in_Mb_at_every_0.5_eV_from_528_eV": {"r²SCAN, whole hole": "0.00 0.00 0.00 0.00 0.00 0.00 0.01 0.04 0.11 0.22 0.40 0.59 0.78 1.09 1.32 1.09 0.86 0.76 0.74 0.69 0.62 0.62 0.63 0.66 0.68 0.64 0.58 0.55 0.62 0.69 0.67 0.60 0.54 0.44 0.36 0.31 0.29 0.28 0.27 0.27 0.28"}, "peaks_in_eV_(and_Mb)": {"r²SCAN, whole hole": "535.0 (1.32), 540.0 (0.68), 542.6 (0.70)", "r²SCAN, half a hole": "535.2 (1.14), 539.9 (0.84), 542.5 (0.84)", "LAK, whole hole": "534.9 (1.28), 539.9 (0.64), 542.7 (0.67)"}, "edge_eV": {"r²SCAN, whole hole": 532.61, "r²SCAN, half a hole": 532.48, "LAK, whole hole": 532.53}, "mean_energy_eV": {"r²SCAN, whole hole": 538.97, "r²SCAN, half a hole": 539.34, "LAK, whole hole": 538.96}}, {"O": "atom 102", "neighbours_(and_how_many_O_each_metal_has)": "Zn at 1.93 Å (4 O), Zn at 1.98 Å (4 O), Zn at 1.99 Å (4 O), Zn at 2.00 Å (4 O)", "initial-state_shift_in_r²SCAN_eV": -0.27, "cross-section_in_Mb_at_every_0.5_eV_from_528_eV": {"r²SCAN, whole hole": "0.00 0.00 0.00 0.00 0.00 0.00 0.02 0.08 0.19 0.31 0.44 0.65 0.90 0.97 0.96 0.95 0.88 0.84 0.89 1.12 1.29 1.04 0.72 0.58 0.48 0.40 0.35 0.32 0.33 0.38 0.39 0.37 0.36 0.35 0.33 0.32 0.33 0.34 0.35 0.37 0.39"}, "peaks_in_eV_(and_Mb)": {"r²SCAN, whole hole": "534.4 (0.97), 537.9 (1.29), 542.9 (0.39)", "r²SCAN, half a hole": "535.2 (0.93), 538.0 (1.55)", "LAK, whole hole": "534.1 (0.92), 537.8 (1.25), 542.9 (0.38)"}, "edge_eV": {"r²SCAN, whole hole": 532.23, "r²SCAN, half a hole": 532.29, "LAK, whole hole": 532.08}, "mean_energy_eV": {"r²SCAN, whole hole": 538.6, "r²SCAN, half a hole": 538.97, "LAK, whole hole": 538.55}}, {"O": "atom 164", "neighbours_(and_how_many_O_each_metal_has)": "Ga at 1.84 Å (4 O), Ga at 1.88 Å (5 O), In at 2.17 Å (5 O)", "initial-state_shift_in_r²SCAN_eV": 0.26, "cross-section_in_Mb_at_every_0.5_eV_from_528_eV": {"r²SCAN, whole hole": "0.00 0.00 0.00 0.00 0.00 0.00 0.01 0.04 0.12 0.29 0.51 0.77 0.94 0.96 1.00 0.99 0.78 0.64 0.68 0.78 0.92 1.04 0.91 0.66 0.57 0.59 0.60 0.54 0.45 0.37 0.32 0.31 0.29 0.26 0.25 0.28 0.32 0.36 0.38 0.36 0.35"}, "peaks_in_eV_(and_Mb)": {"r²SCAN, whole hole": "535.2 (1.02), 538.5 (1.04), 540.8 (0.61)", "r²SCAN, half a hole": "535.3 (0.99), 538.5 (1.29), 540.6 (0.84), 546.7 (0.44)", "LAK, whole hole": "535.2 (1.01), 538.6 (1.02), 540.8 (0.59)"}, "edge_eV": {"r²SCAN, whole hole": 532.41, "r²SCAN, half a hole": 532.4, "LAK, whole hole": 532.36}, "mean_energy_eV": {"r²SCAN, whole hole": 538.67, "r²SCAN, half a hole": 539.08, "LAK, whole hole": 538.65}}, {"O": "atom 152", "neighbours_(and_how_many_O_each_metal_has)": "Ga at 1.88 Å (5 O), Ga at 2.01 Å (5 O), Ga at 2.03 Å (5 O), Zn at 2.18 Å (5 O)", "initial-state_shift_in_r²SCAN_eV": -0.05, "cross-section_in_Mb_at_every_0.5_eV_from_528_eV": {"r²SCAN, whole hole": "0.00 0.00 0.00 0.00 0.00 0.00 0.01 0.03 0.07 0.15 0.33 0.71 1.22 1.49 1.21 0.77 0.61 0.59 0.59 0.57 0.59 0.66 0.69 0.75 0.83 0.84 0.81 0.80 0.78 0.69 0.58 0.48 0.40 0.39 0.37 0.34 0.31 0.28 0.28 0.28 0.30"}, "peaks_in_eV_(and_Mb)": {"r²SCAN, whole hole": "534.5 (1.49), 540.2 (0.84)", "r²SCAN, half a hole": "534.7 (1.41), 541.6 (1.04)", "LAK, whole hole": "534.5 (1.37), 540.2 (0.79)"}, "edge_eV": {"r²SCAN, whole hole": 532.83, "r²SCAN, half a hole": 532.85, "LAK, whole hole": 532.72}, "mean_energy_eV": {"r²SCAN, whole hole": 539.0, "r²SCAN, half a hole": 539.44, "LAK, whole hole": 539.0}}, {"O": "atom 98", "neighbours_(and_how_many_O_each_metal_has)": "Ga at 1.86 Å (4 O), Ga at 1.92 Å (5 O), In at 2.13 Å (5 O)", "initial-state_shift_in_r²SCAN_eV": 0.1, "cross-section_in_Mb_at_every_0.5_eV_from_528_eV": {"r²SCAN, whole hole": "0.00 0.00 0.00 0.00 0.00 0.00 0.01 0.03 0.11 0.27 0.47 0.61 0.65 0.66 0.73 0.89 1.05 1.39 1.70 1.43 0.92 0.70 0.63 0.55 0.47 0.44 0.43 0.41 0.36 0.30 0.30 0.32 0.34 0.34 0.29 0.28 0.29 0.30 0.28 0.26 0.26"}, "peaks_in_eV_(and_Mb)": {"r²SCAN, whole hole": "537.0 (1.71), 544.2 (0.34)", "r²SCAN, half a hole": "537.3 (1.95)", "LAK, whole hole": "536.9 (1.60)"}, "edge_eV": {"r²SCAN, whole hole": 532.46, "r²SCAN, half a hole": 532.31, "LAK, whole hole": 532.39}, "mean_energy_eV": {"r²SCAN, whole hole": 538.48, "r²SCAN, half a hole": 538.93, "LAK, whole hole": 538.46}}, {"O": "atom 100", "neighbours_(and_how_many_O_each_metal_has)": "Ga at 1.82 Å (4 O), Ga at 1.87 Å (4 O), In at 2.15 Å (5 O)", "initial-state_shift_in_r²SCAN_eV": 0.04, "cross-section_in_Mb_at_every_0.5_eV_from_528_eV": {"r²SCAN, whole hole": "0.00 0.00 0.00 0.00 0.00 0.00 0.00 0.02 0.07 0.22 0.56 0.96 1.13 1.05 0.92 0.84 0.72 0.63 0.64 0.76 0.85 0.81 0.76 0.76 0.75 0.66 0.56 0.47 0.40 0.35 0.34 0.34 0.34 0.32 0.32 0.34 0.39 0.42 0.43 0.40 0.35"}, "peaks_in_eV_(and_Mb)": {"r²SCAN, whole hole": "534.0 (1.13), 538.0 (0.85), 546.9 (0.43)", "r²SCAN, half a hole": "534.6 (0.98), 539.7 (0.98), 546.7 (0.51)", "LAK, whole hole": "533.9 (1.11), 538.0 (0.81), 546.8 (0.42)"}, "edge_eV": {"r²SCAN, whole hole": 532.55, "r²SCAN, half a hole": 532.62, "LAK, whole hole": 532.46}, "mean_energy_eV": {"r²SCAN, whole hole": 538.82, "r²SCAN, half a hole": 539.23, "LAK, whole hole": 538.78}}], "mean_spectrum_of_those_atoms": {"cross-section_in_Mb_at_every_0.5_eV_from_528_eV": {"r²SCAN, whole hole": "0.00 0.00 0.00 0.00 0.00 0.00 0.01 0.04 0.10 0.22 0.44 0.70 0.92 1.02 1.02 0.97 0.88 0.82 0.86 0.90 0.89 0.81 0.70 0.64 0.61 0.58 0.55 0.50 0.47 0.45 0.43 0.39 0.37 0.35 0.32 0.32 0.32 0.33 0.33 0.33 0.33", "r²SCAN, half a hole": "0.00 0.00 0.00 0.00 0.00 0.01 0.03 0.07 0.13 0.23 0.38 0.56 0.74 0.89 0.96 0.96 0.92 0.90 0.97 1.06 1.11 1.06 0.93 0.85 0.81 0.78 0.73 0.67 0.63 0.59 0.55 0.51 0.48 0.43 0.40 0.39 0.39 0.39 0.39 0.38 0.37", "LAK, whole hole": "0.00 0.00 0.00 0.00 0.00 0.00 0.01 0.04 0.12 0.25 0.47 0.72 0.90 0.98 1.00 0.94 0.84 0.80 0.84 0.88 0.85 0.77 0.67 0.61 0.58 0.55 0.52 0.48 0.46 0.44 0.42 0.39 0.37 0.35 0.32 0.32 0.32 0.32 0.32 0.32 0.32"}, "peaks_in_eV_(and_Mb)": {"r²SCAN, whole hole": "534.8 (1.03), 537.7 (0.91)", "r²SCAN, half a hole": "535.2 (0.97), 538.0 (1.11)", "LAK, whole hole": "534.9 (1.00), 537.5 (0.88)"}, "edge_eV": {"r²SCAN, whole hole": 532.57, "r²SCAN, half a hole": 532.57, "LAK, whole hole": 532.49}, "mean_energy_eV": {"r²SCAN, whole hole": 538.76, "r²SCAN, half a hole": 539.18, "LAK, whole hole": 538.72}}, "run_times": ["r²SCAN ground state, with core levels and field gradients, in VASP (168 atoms): 778 s on 16 vCPUs (Intel Xeon).", "r²SCAN single point with a core hole, and its absorption at that density, in VASP, 8 runs (168 atoms): 2,282 to 3,258 s each on 16 vCPUs (AMD EPYC, Intel Xeon).", "r²SCAN single point with half a core hole, and its absorption at that density, in VASP, 8 runs (168 atoms): 1,469 to 3,373 s each on 16 vCPUs (AMD EPYC, Intel Xeon).", "LAK single point with a core hole, and its absorption at that density, in VASP, 8 runs (168 atoms): 1,444 to 3,022 s each on 16 vCPUs (AMD EPYC).", "LAK ground state, with core levels and field gradients, in VASP (168 atoms): 734 s on 16 vCPUs (AMD EPYC)."]}